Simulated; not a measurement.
{"formula": "NaBH4", "space_group": "P4_2/nmc", "property": "point defect", "of": {"defect": "interstitial Cu"}, "method": {"name": "HSE06 supercell at one k-point, with the atoms held where r²SCAN left them after a search in PBEsol, and corrected for its size", "program": "VASP 6.6.1, with our DFT code for the band gap and the permittivities, and pydefect 0.10.1 for the correction", "known_error": "Twelve levels of V to Ni in five semiconductors, none an oxide or halide, lay 0.2 eV too near the valence band on average and up to 0.75."}, "notes": ["Charges from +3 to −1 were calculated, in a supercell of 96 atoms whose images lie 10.4 Å apart. There, at one mean-value k-point, away from Γ, VASP relaxed twelve defect structures with PBEsol, and then, with r²SCAN, the best at each charge that the defect held. A relaxation stops, often at its first step in the second functional, once it is predicted to gain under 4 meV more in the first or 8 meV in the second, and that gain is counted. One that runs out of steps may have up to 50 meV left. The size correction (after Kumagai and Oba) uses a static permittivity of 4.9 to 7.6 by axis.", "VASP then ran HSE06 on five of the defect's structures and on the perfect cell, with the atoms held. Those are the states that were stable in r²SCAN or might become so, with any other spin that lay lowest in PBEsol but that neither of the two could hold, and the hybrid hasn't tested any other charge. The valence-band top is the perfect cell's highest level, moved by r²SCAN's step from its k-point to the true top, and the gap of 7.6 eV is HSE06's by our DFT code.", "Where Cu has a partly filled d or f shell, its levels are less sure, since its structures and spins come from semilocal functionals, and a hybrid too can misplace such a shell.", "No charge more positive than +3 was calculated, though it may reach one, so a level may be missing. Each charge's spin was chosen at a k-point that splits degenerate levels, and in PBEsol unless another came close there, so a higher one may be the true one. Only its likeliest places were calculated, so a lower one may have been missed. Only the nearest neighbours are listed, so longer bonds may be left out.", "The remaining notes are on the crystal's structure and ground state.", "The gap in r²SCAN is typically 20 to 30% too narrow, by our tests."], "caution": "Some of these results are doubtful; see the notes after them.", "values": {"host_band_gap_eV": 7.62, "stable_charges": [3, 2, 1, -1], "further_charges_may_be_stable": true, "transition_levels": [{"charges": "+3/+2", "above_valence_band_eV": 0.87, "below_conduction_band_eV": 6.75}, {"charges": "+2/+1", "above_valence_band_eV": 0.87, "below_conduction_band_eV": 6.74}, {"charges": "+1/-1", "above_valence_band_eV": 6.1, "below_conduction_band_eV": 1.52}]}, "structure": {"origin_choice": 2, "cell": {"a": 4.294, "c": 5.803}, "sites": [["Na", "2a", 0.75, 0.25, 0.75], ["B", "2b", 0.75, 0.25, 0.25], ["H", "8g", 0.25, 0.5175, 0.6295]], "relaxed_in": "r²SCAN", "starting_structure": "a calculated one from the Materials Project"}, "ground_state": {"method": "r²SCAN", "program": "our DFT code", "energy_above_hull_meV_per_atom": 0, "magnetic_order": "none"}, "notes_on_the_results": {"notes": ["As the Fermi level rises through the gap, the defect's charge goes from +3 to +2, then +1, then −1. (+3/+2) lies 0.87 eV above the valence-band top and 6.75 eV below the conduction-band bottom. (+2/+1) lies 0.87 eV above the valence-band top and 6.74 eV below the conduction-band bottom. (+1/−1) lies 6.10 eV above the valence-band top and 1.52 eV below the conduction-band bottom. It takes more than one electron at once (negative U), and there the charge 0 lies 0.18 eV higher.", "Counting from the valence-band top, the study from r²SCAN's energies, in the same gap, has (+3/+2) at 0.72 eV; (+2/+1) at 0.93 eV; (+1/−1) at 6.06 eV.", "At a charge of +1, it has 5 H at 1.68 to 1.87 Å, and 2 H atoms have moved 0.8 to 1.0 Å off their sites. At a charge of +2, with one unpaired electron and 64% of the atoms' spin on one Cu, it has 6 H at 1.70 to 2.02 Å, and one Na atom has moved 1.1 Å away from it. At a charge of −1, it has 3 H at 2.16 to 2.42 Å and 2 Na at 2.62 Å, and 4 H atoms have moved 0.7 to 0.8 Å away from it. At a charge of +3, it has 6 H at 1.71 to 2.08 Å, and 3 H atoms have moved 1.7 to 2.1 Å off their sites.", "The charge +2 is stable by only 0.01 eV, which is within this method's error, so it may not be stable at all. In the study in r²SCAN, the last hole at a charge of +3 and +2 is bound hardly more deeply, if at all, than one that traps itself in the perfect crystal, which gains 1.46 eV with its self-interaction avoided. So it may belong or pass to the host, and those charges may not be stable. HSE06 often makes so wide a gap too narrow, by a few tenths of an eV or, in the widest, by over 2 eV, so levels may lie further from one edge or both than is given, and one just inside the true gap may be missed.", "The remaining notes are on the crystal's structure and ground state.", "The crystal's relaxation began in space group P-42_1c with 12 atoms in the primitive cell, and ended within 0.03 Å of the higher symmetry of space group P4_2/nmc."]}, "run_times": {"this_property": ["Our DFT code, r²SCAN single point, 2 runs (12 atoms): 4 s (96 k-points) and 6 s (360 k-points) on 4 vCPUs (Intel Xeon).", "Our DFT code, HSE06 single point with band energies (12 atoms, 54 k-points, bands at 4 k-points): 17 s on 16 vCPUs (AMD EPYC).", "Our DFT code, r²SCAN single point with band energies (12 atoms, 245 k-points, bands at 4 k-points): 5 s on 4 vCPUs (Intel Xeon).", "Our DFT code, r²SCAN DFPT Γ-point phonons, permittivity and Born charges with their ground state (12 atoms, 96 k-points, further k-points of its own for the field's response): 15 s on 16 vCPUs (AMD EPYC).", "pydefect, finite-size charge corrections, 19 runs: 2 to 4 s each on 4 vCPUs (AMD EPYC), summing to 50 s.", "Its runs, timed or not, include those on the perfect crystal, and the semilocal search for the defect's structures."]}}